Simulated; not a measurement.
{"formula": "NiPSe", "space_group": "P2_1/c", "property": "Bader charges", "method": {"name": "r²SCAN, with Bader's analysis of the density", "program": "our DFT code", "known_error": "In our tests on over 100 crystals, our DFT code's and VASP's mean charges of an element differed by 0.01 e in the median, and by about 0.3 e at most, in perchlorates, where our DFT code's match a calculation with all the electrons."}, "notes": ["A Bader charge is not an oxidation state: in a salt it's usually smaller, and in an alloy it also counts how the atoms share the space.", "Our own script averages the atoms' charges, and gives any maximum of the density on a bond between two like atoms of a non-metal or metalloid to those atoms.", "Electrons between the atoms, as in an electride, count as an atom's unless the density has a maximum there."], "caution": "The crystal's structure or ground state is in some doubt; see the notes after the results.", "values": {"mean_charges_e": {"Ni": 0.34, "P": 0.0, "Se": -0.34}, "mean_basin_volumes_Å3": {"Ni": 10.9, "P": 16.6, "Se": 20.4}}, "structure": {"cell": {"a": 5.936, "b": 5.681, "c": 5.86, "beta": 104.59}, "sites": [["Ni", "4e", 0.2309, 0.0138, 0.2419], ["P", "4e", 0.1398, 0.1232, 0.8551], ["Se", "4e", 0.3436, 0.62, 0.1575]], "relaxed_in": "r²SCAN", "starting_structure": "a calculated one from the Alexandria database"}, "ground_state": {"method": "r²SCAN", "program": "our DFT code", "energy_above_hull_meV_per_atom": 49, "magnetic_order": "antiferromagnetic", "kind_of_order_is_decided_in_this_method": false}, "notes_on_the_results": {"notes": ["The remaining notes are on the crystal's structure and ground state.", "Another structure of this formula, one built by analogy with a form of PdPSe, in space group Pbcn, lies 21 meV per atom below the crystal.", "The magnetic order is undecided, since the lowest states are too close to rank with confidence. Only some starts reach its moments, and DFT often gives such a metal moments that the real one lacks, so this one's may not be real."]}, "run_times": {"this_property": ["Our DFT code, r²SCAN single point with Bader charges (24 atoms, 252 k-points, spin-polarised): 3.2 min on 16 vCPUs (Intel Xeon)."]}}